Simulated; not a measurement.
{"formula": "ZrFe4Ge6", "space_group": "I-42m", "property": "plasma frequency and Fermi velocity", "method": {"name": "r²SCAN", "program": "The DFT code and BoltzTraP2 26.3.1", "known_error": "In our tests on 28 metals, its plasma frequencies missed the measured ones by 13% in the median and were mostly too high, most of all in the magnets Fe and FeSn, at 1.7 and 2.6 times the measured."}, "notes": ["BoltzTraP2 interpolated the bands from 15220 irreducible k-points. The sums over the Fermi surface are at 300 K, without spin–orbit coupling, averaged over magnetic domains. The plasma frequency is Drude's, unscreened. All electrons are taken to have one mean free path λ, which isn't calculated. Correlations that make electrons heavier are left out.", "These are the figures of the magnetic order that is given, and can change much with that order.", "The remaining notes are on the crystal's structure and ground state.", "r²SCAN puts the magnetic metals Cr, Fe and Co too low in energy beside many of their compounds, so one that has been made can seem unstable, most of all where that element is among its competing phases.", "r²SCAN can give a metal moments that are too large, or that the real one lacks, and can choose the wrong order."], "caution": "Some of these results are doubtful; see the notes after them.", "structure": {"cell": {"a": 6.119, "c": 8.693}, "sites": [["Zr", "2a", 0, 0, 0], ["Fe", "8i", 0.1718, 0.1718, 0.4199], ["Ge", "4c", 0, 0.5, 0], ["Ge", "8i", 0.1779, 0.1779, 0.706]], "relaxed_in": "r²SCAN", "starting_structure": "a calculated one from the Alexandria database"}, "values": {"plasma_frequency_eV": 0.4, "rms_fermi_velocity_1e5_m_per_s": 1.53, "resistivity_times_mean_free_path_1e-16_ohm_m2": 506, "lowest_plasma_frequency_eV": 0.3, "highest_plasma_frequency_eV": 0.55, "resistivity_times_mean_free_path_along_best_axis_1e-16_ohm_m2": 296, "resistivity_times_mean_free_path_along_worst_axis_1e-16_ohm_m2": 783}, "ground_state": {"method": "r²SCAN", "program": "dft", "energy_above_hull_meV_per_atom": 160, "magnetic_order": "antiferromagnetic"}, "notes_on_the_results": {"notes": ["The plasma frequency is 0.30 eV in the ab plane and 0.55 along c, with a root mean square of 0.40. On their own k-mesh, these sums have 0.039 states per eV and atom at the Fermi level.", "The resistivity times λ is 783 × 10⁻¹⁶ Ω m² in the ab plane and 296 along c, with a harmonic mean of 506.", "In this method it has few carriers, whose number rests on a slight overlap of the bands, so these figures are only rough.", "The remaining notes are on the crystal's structure and ground state.", "In its magnetic order, a distortion shifts atoms by up to 0.02 Å, which is averaged out in the structure that is given."]}, "run_times": {"this_property": ["r²SCAN single point with band energies, 40 runs (11 atoms, 8×8×8 k-mesh, spin-polarised): from 71 s (bands at 121 k-points) to 3.1 min (bands at 801 k-points) on 16 vCPUs, summing to 76 min.", "BoltzTraP2, band interpolation and Boltzmann transport, 4 runs (11 atoms, 8 bands): from 7 s (121 irreducible k-points) to 47 s (2,431 irreducible k-points) on 4 vCPUs (AMD EPYC), summing to 73 s.", "BoltzTraP2, band interpolation and Boltzmann transport, 2 runs (11 atoms, 8 bands): 3.1 min (6,992 irreducible k-points) and 13 min (15,220 irreducible k-points) on 32 vCPUs.", "Together these used 29 vCPU-hours."]}}